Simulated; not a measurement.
{"formula": "VRh2Ir", "space_group": "Amm2", "property": "plasma frequency and Fermi velocity", "method": {"name": "r²SCAN", "program": "The DFT code and BoltzTraP2 26.3.1", "known_error": "In our tests on 28 metals, its plasma frequencies missed the measured ones by 13% in the median and were mostly too high, most of all in the magnets Fe and FeSn, at 1.7 and 2.6 times the measured."}, "notes": ["BoltzTraP2 interpolated the bands from 2112 irreducible k-points. The sums over the Fermi surface are at 300 K, without spin–orbit coupling. The plasma frequency is Drude's, unscreened. All electrons are taken to have one mean free path λ, which isn't calculated. Correlations that make electrons heavier are left out."], "structure": {"cell": {"a": 4.298, "b": 5.402, "c": 9.326}, "sites": [["V", "2a", 0, 0, 0], ["V", "2b", 0.5, 0, 0.3316], ["Rh", "2a", 0, 0, 0.4982], ["Rh", "2b", 0.5, 0, 0.8326], ["Rh", "4d", 0, 0.249, 0.2503], ["Ir", "4e", 0.5, 0.2492, 0.0823]], "relaxed_in": "r²SCAN", "starting_structure": "a calculated one from the Open Quantum Materials Database"}, "values": {"plasma_frequency_eV": 4.86, "rms_fermi_velocity_1e5_m_per_s": 5.04, "resistivity_times_mean_free_path_1e-16_ohm_m2": 10.9, "lowest_plasma_frequency_eV": 4.72, "highest_plasma_frequency_eV": 5.12, "resistivity_times_mean_free_path_along_best_axis_1e-16_ohm_m2": 9.42, "resistivity_times_mean_free_path_along_worst_axis_1e-16_ohm_m2": 11.9}, "ground_state": {"method": "r²SCAN", "program": "dft", "energy_above_hull_meV_per_atom": 0, "magnetic_order": "none"}, "notes_on_the_results": {"notes": ["The plasma frequency is 5.12 eV along a, 4.74 along b and 4.72 along c, with a root mean square of 4.86. On their own k-mesh, these sums have 0.48 states per eV and atom at the Fermi level.", "The resistivity times λ is 9.42 × 10⁻¹⁶ Ω m² along a, 11.7 along b and 11.9 along c, with a harmonic mean of 10.9."]}, "run_times": {"this_property": ["r²SCAN single point with band energies (8 atoms, 420 k-points, bands at 135 k-points): 20 s on 4 vCPUs (AMD EPYC).", "r²SCAN single point with band energies, 7 runs (8 atoms, 420 k-points): from 13 s (bands at 301 k-points) to 32 s (bands at 1,056 k-points) on 16 vCPUs (AMD EPYC), summing to 2.6 min.", "BoltzTraP2, band interpolation and Boltzmann transport, 4 runs (8 atoms, 9 bands): from 7 s (135 irreducible k-points) to 36 s (2,112 irreducible k-points) on 4 vCPUs, summing to 64 s.", "Together these used 47 vCPU-minutes."]}}